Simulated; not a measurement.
{"formula": "CdClF", "space_group": "R-3m", "property": "electric field gradients and quadrupole couplings", "method": {"name": "r²SCAN+rVV10", "program": "dft", "known_error": "In our tests on 74 crystals, 83 quadrupole couplings of various elements lay typically 10% from the measured ones, and within 25% four times in five, though small ones can be far off."}, "notes": ["The gradients are for atoms at rest. Vzz is the tensor's principal value of largest size. A coupling is the size of eQVzz/h, for the isotope's tabulated quadrupole moment Q (Stone, IAEA, INDC(NDS)-0833, 2021).", "The remaining notes are on the crystal's structure and ground state.", "The gap of a halide in r²SCAN+rVV10 is typically 25 to 35% too narrow, by our tests."], "values": {"sites": {"Cd": {"Vzz_1e21_V_per_m2": -0.062, "asymmetry": 0.0}, "Cl": {"Vzz_1e21_V_per_m2": -1.69, "asymmetry": 0.0, "Vzz_axis": "along c", "isotope": "35Cl", "quadrupole_coupling_size_MHz": 3.35, "highest_NQR_line_MHz": 1.67}, "F": {"Vzz_1e21_V_per_m2": -0.056, "asymmetry": 0.0}}}, "structure": {"cell": {"a": 3.829, "c": 26.552}, "sites": [["Cd", "6c", 0, 0, 0.1078], ["Cl", "6c", 0, 0, 0.3886], ["F", "6c", 0, 0, 0.1943]], "relaxed_in": "r²SCAN+rVV10", "starting_structure": "a calculated one from the Alexandria database"}, "ground_state": {"method": "r²SCAN+rVV10", "program": "dft", "energy_above_hull_meV_per_atom": 4, "magnetic_order": "none"}, "notes_on_the_results": {"notes": ["By Löwdin's projections, Cl's p orbital along the axis of Vzz holds 1.89 electrons, and the two across it 1.87 each on average. These counts move charge from anions to cations, so they compare only between sites with like neighbours, and to about 0.03 electron. In our tests an imbalance of under 0.2 electron followed the gradient poorly."]}, "run_times": {"this_property": ["r²SCAN+rVV10 single point with electric field gradients (6 atoms, 432 k-points): 10 s on 4 vCPUs (Intel Xeon).", "r²SCAN+rVV10 single point (6 atoms, 432 k-points): 14 s on 4 vCPUs (Intel Xeon).", "Together these used 96 vCPU-seconds."]}}